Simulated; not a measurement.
{"formula": "WO2", "space_group": "P2_1/c", "property": "relaxed structure and ground state", "method": {"name": "PBE0", "program": "dft", "in_general": "The crystal is relaxed with density functional theory in a plane-wave PAW code, using PBE0, a hybrid functional with a quarter of exact exchange, with spin. DFT starts from a learned potential's guess (PET-MAD or PET-OMat) where that lies near the starting structure, and from the starting structure too where the guess goes far. A few collinear magnetic orders are tried wherever a moment survives, and the relaxation keeps the starting symmetry unless such an order lowers it. All this is at 0 K, for perfectly ordered crystals, without zero-point energy, spin–orbit coupling, a Hubbard U or long-range dispersion forces. Here r²SCAN relaxes each crystal first and searches its magnetic orders. PBE0 then relaxes it again on a coarser k-mesh, and its energy is corrected to the usual mesh by the change that r²SCAN shows between the two. In HSE06, where we tested it, that leaves an error of about 2 meV per atom in an insulator, and up to 20 in a metal. Where both functionals give a crystal no moments and a gap of over 0.15 eV, and r²SCAN shows that the coarser mesh displaces its structure, that is corrected in the same way."}, "caution": "Some of these results are doubtful; see the notes after them.", "values": {"volume_Å3_per_atom": 11.01, "density_g_per_cm3": 10.85, "formation_energy_eV_per_atom": -1.888, "band_gap_eV": 0.55, "least_direct_gap_eV": 1.16, "magnetic_order": "none"}, "structure": {"cell": {"a": 5.539, "b": 4.913, "c": 5.666, "beta": 121.03}, "sites": [["W", "4e", 0.2269, 0.0078, 0.2117], ["O", "4e", 0.1143, 0.7205, 0.3779], ["O", "4e", 0.3886, 0.1987, 0.5914]], "relaxed_in": "PBE0", "starting_structure": "a guess that was made from an entry of the Crystallography Open Database, and that a learned potential may have relaxed", "before_relaxation": {"space_group": "P2_1/c", "cell": {"a": 5.564, "b": 4.899, "c": 5.664, "beta": 120.44}, "sites": [["W", "4e", 0.2309, 0.0088, 0.2162], ["O", "4e", 0.1138, 0.7212, 0.3793], ["O", "4e", 0.3901, 0.1981, 0.5916]]}}, "notes_on_the_results": {"notes": ["Relaxed WO₂: space group P2_1/c, 12 atoms in the primitive cell, 11.01 Å³ per atom, 10.85 g/cm³", "Neighbours: W has 6 O at 1.97 to 2.09 Å and 1 W at 2.42 Å [WO₆ octahedron, angles 83 to 105°]. O1 has 3 W (1 at 1.97, 1 at 1.98 and 1 at 2.00 Å). O2 has 3 W (1 at 1.99, 1 at 2.08 and 1 at 2.09 Å).", "Formation energy: −1.888 eV per atom, from bcc W (space group Im-3m) and O₂ molecules.", "Magnetism: no moments. No lower state with moments came from a search in r²SCAN, or from a start with high spins in PBE0.", "r²SCAN had relaxed the crystal to 11.09 Å³ per atom.", "Band gap (PBE0): 0.55 eV, indirect, from a point near k = (0.54, 0, −0.45) to a point near k = (0.16, 0, 0.14). The least direct gap is 1.16 eV, at a point near k = (0.27, 0, 0.33). Here k is in the reciprocal axes of the conventional cell. On this structure r²SCAN has no gap. PBE0 is meant for wide gaps. In our tests, those that it put under 5 eV were 0.5 eV too wide on average, though ZnO's and AgCl's were a little too narrow."], "on_the_method": {"caveats": ["Here k is in the reciprocal axes of the conventional cell. On this structure r²SCAN has no gap. PBE0 is meant for wide gaps. In our tests, those that it put under 5 eV were 0.5 eV too wide on average, though ZnO's and AgCl's were a little too narrow."]}}, "run_times": {"this_calculation": ["The learned potential PET-MAD, first guess at the structure, which DFT may not use (12 atoms): 10 s on 4 vCPUs (Intel Xeon).", "r²SCAN single point, 10 runs: from 4 s (12 atoms, 120 k-points, light settings) to 12 s (12 atoms, 144 k-points, light settings) on 4 vCPUs, summing to 73 s.", "r²SCAN single point, 6 runs: from 4 s (12 atoms, 120 k-points, spin-polarised, light settings) to 13 s (24 atoms, 336 k-points) on 16 vCPUs, summing to 59 s.", "r²SCAN relaxation (12 atoms, 288 k-points, 7 steps): 15 s on 16 vCPUs (Intel Xeon).", "r²SCAN+U single point, 10 runs: from 4 s (12 atoms, 120 k-points, light settings) to 12 s (12 atoms, 120 k-points, spin-polarised, light settings) on 4 vCPUs (AMD EPYC), summing to 77 s.", "r²SCAN+U single point, 12 runs: from 5 s (24 atoms, 72 k-points, spin-polarised, light settings) to 21 s (12 atoms, 672 k-points) on 16 vCPUs, summing to 2.4 min.", "r²SCAN+U single point (12 atoms, 120 k-points, spin-polarised, light settings): 12 s on 16 vCPUs (AMD EPYC).", "r²SCAN+U search for the lowest filling of the orbitals (24 atoms, 12 k-points, spin-polarised, light settings): 53 s on 4 vCPUs (AMD EPYC).", "PBE0 single point, 5 runs: from 14 s (12 atoms, 96 k-points) to 95 s (24 atoms, 48 k-points, spin-polarised) on 16 vCPUs, summing to 4.5 min.", "PBE0 single point, 5 runs: from 54 s (12 atoms, 96 k-points) to 6.2 min (24 atoms, 48 k-points, spin-polarised) on 16 vCPUs, summing to 15 min.", "PBEsol+U single point, 3 runs (spin-polarised): from 5 s (12 atoms, 3×3×3 k-mesh) to 5 s (24 atoms, 12 k-points) on 4 vCPUs (AMD EPYC), summing to 15 s.", "PBEsol+U search for the lowest filling of the orbitals (24 atoms, 12 k-points, spin-polarised, light settings): 27 s on 4 vCPUs (AMD EPYC).", "PBE0 relaxation, 3 runs (7 steps): from 46 s (12 atoms, 96 k-points) to 5.0 min (24 atoms, 48 k-points, spin-polarised) on 16 vCPUs (AMD EPYC), summing to 9.8 min.", "r²SCAN single point with band energies, 4 runs (12 atoms, 336 k-points): from 9 s (bands at 30 k-points) to 41 s (bands at 1,579 k-points) on 16 vCPUs, summing to 70 s.", "PBE0 single point with band energies (12 atoms, 126 k-points, bands at 7 k-points): 26 s on 16 vCPUs (AMD EPYC).", "Together these used 9.5 vCPU-hours."]}}